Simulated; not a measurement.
{"formula": "Co7Sn8", "space_group": "P2/m", "property": "plasma frequency and Fermi velocity", "method": {"name": "r²SCAN", "program": "The DFT code and BoltzTraP2 26.3.1", "known_error": "In our tests on 28 metals, its plasma frequencies missed the measured ones by 13% in the median and were mostly too high, most of all in the magnets Fe and FeSn, at 1.7 and 2.6 times the measured."}, "notes": ["BoltzTraP2 interpolated the bands from 221 irreducible k-points. The sums over the Fermi surface are at 300 K, without spin–orbit coupling. The plasma frequency is Drude's, unscreened. All electrons are taken to have one mean free path λ, which isn't calculated. Correlations that make electrons heavier are left out.", "These are the figures of the magnetic order that is given, and can change much with that order.", "The remaining notes are on the crystal's structure and ground state.", "r²SCAN puts the magnetic metals Cr, Fe and Co too low in energy beside many of their compounds, so one that has been made can seem unstable, most of all where that element is among its competing phases. r²SCAN puts grey tin, the reference for Sn, about 0.1 eV per atom too far below white tin, the metal (against the real difference in Mehl et al., arXiv:2010.07168). So a metal's formation energy can be about 0.1 eV too high for each Sn atom, as our fit to measured intermetallics also finds, with a wide scatter. That changes its energy above the hull only where elemental Sn is a competing phase.", "r²SCAN can give a metal moments that are too large, or that the real one lacks, and can choose the wrong order."], "caution": "The crystal's structure or ground state is in some doubt; see the notes after the results.", "structure": {"cell": {"a": 5.259, "b": 4.013, "c": 12.394, "beta": 100.49}, "sites": [["Co", "1a", 0, 0, 0], ["Co", "1d", 0.5, 0, 0], ["Co", "1f", 0, 0.5, 0.5], ["Co", "2m", 0.3432, 0, 0.2182], ["Co", "2n", 0.134, 0.5, 0.2862], ["Sn", "2m", 0.1669, 0, 0.8208], ["Sn", "2m", 0.2355, 0, 0.4341], ["Sn", "2n", 0.2774, 0.5, 0.073], ["Sn", "2n", 0.349, 0.5, 0.6671]], "relaxed_in": "r²SCAN", "starting_structure": "a guess, made by putting other elements into another crystal's structure, and relaxing or resizing it with learned potentials"}, "values": {"plasma_frequency_eV": 3.49, "rms_fermi_velocity_1e5_m_per_s": 4.64, "resistivity_times_mean_free_path_1e-16_ohm_m2": 20.7, "lowest_plasma_frequency_eV": 1.97, "highest_plasma_frequency_eV": 4.75, "resistivity_times_mean_free_path_along_best_axis_1e-16_ohm_m2": 11.8, "resistivity_times_mean_free_path_along_worst_axis_1e-16_ohm_m2": 57.7, "spin_polarisation_of_current_percent": 46}, "ground_state": {"method": "r²SCAN", "program": "dft", "energy_above_hull_meV_per_atom": 80, "magnetic_order": "ferromagnetic", "kind_of_order_is_decided_in_this_method": false}, "notes_on_the_results": {"notes": ["The plasma frequency is 4.75 eV along b, 3.19 along a and 1.97 normal to the ab plane, with a root mean square of 3.49.", "The resistivity times λ is 11.8 × 10⁻¹⁶ Ω m² along b, 23.6 along a and 57.7 normal to the ab plane, with a harmonic mean of 20.7.", "The mean plasma frequency is 2.98 eV for the majority spin and 1.81 eV for the minority spin, which add in squares. In these sums the two spins have 0.17 and 0.20 states per eV and atom, with root-mean-square velocities of 5.86 and 3.28 × 10⁵ m/s. With one relaxation time, the current's spin polarisation is 46%, in favour of the majority spin.", "The remaining notes are on the crystal's structure and ground state.", "The magnetic order is undecided, since the lowest states are too close to rank with confidence."]}, "run_times": {"this_property": ["r²SCAN single point with band energies, 3 runs (15 atoms, 384 k-points, spin-polarised): from 50 s (bands at 88 k-points) to 2.0 min (bands at 320 k-points) on 16 vCPUs (AMD EPYC), summing to 3.9 min.", "BoltzTraP2, band interpolation and Boltzmann transport, 2 runs (15 atoms, 20 bands): 8 s (88 irreducible k-points) and 10 s (221 irreducible k-points) on 4 vCPUs (AMD EPYC).", "Together these used 64 vCPU-minutes."]}}